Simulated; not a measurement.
{"formula": "Ba2CuO2Br", "space_group": "R-3m", "property": "Seebeck coefficient against doping and temperature", "of": {"carriers": "electrons"}, "method": {"name": "Boltzmann equation at a constant relaxation time, on HSE06's bands with spin–orbit coupling, as our own script fitted them to its levels and r²SCAN's", "program": "The DFT code and BoltzTraP2 26.3.1", "known_error": "In our only tests with gaps over 1 eV in r²SCAN, on three oxides and TiCoSb, whose gaps reach 2.2 eV, it fell short of all 14 measured coefficients, typically by a third. Our checks add no k-points between the lines that a note describes, so a value can occasionally be off by several times what they show, above all where many bands cross near an edge, as in a supercell."}, "notes": ["Each mass is that of one parabolic band with as many electrons and the same conductivity or Seebeck coefficient.", "The values without an axis are for grains of all orientations side by side.", "While one sign of carrier conducts, the coefficient depends on how the relaxation time changes with energy, and not on its length. The second set of values has scattering in proportion to the density of states, which in doped crystals missed measurements by more, nearly always falling short, and sometimes had the wrong sign.", "The highest power factor is sought among the dopings of 10¹⁷ to 10²¹ per cm³ that give the coefficient the carriers' own sign, and leave the Fermi level within 0.5 eV of the gap.", "Doping only moves the Fermi level in the static crystal's bands, which is crude at 10²¹ per cm³. Phonon drag and polarons are left out, and whether the crystal can be so doped or so heated isn't calculated.", "The remaining notes are on the crystal's structure and ground state.", "r²SCAN+rVV10 puts Cu's and Ag's filled d levels too high, so such a compound's gap is typically 0.8 to 1.5 eV too narrow, and can close."], "structure": {"cell": {"a": 4.287, "c": 29.032}, "sites": [["Ba", "6c", 0, 0, 0.2484], ["Cu", "3a", 0, 0, 0], ["O", "6c", 0, 0, 0.0615], ["Br", "3b", 0, 0, 0.5]], "relaxed_in": "r²SCAN+rVV10", "starting_structure": "a measured one from the Crystallography Open Database"}, "values": {"net_doping_per_cm3": [1e+18, 1e+19, 1e+20, 1e+21], "seebeck_coefficient_microvolt_per_K": {"300 K": [-596, -399, -210, -69], "600 K": [-688, -490, -295, -118], "900 K": [-734, -536, -339, -149]}, "seebeck_coefficient_with_scattering_by_density_of_states_microvolt_per_K": {"300 K": [-540, -343, -156, -47], "600 K": [-635, -437, -244, -88], "900 K": [-690, -492, -296, -118]}, "seebeck_coefficient_by_axis_microvolt_per_K": {"a": {"300 K": [-601, -404, -216, -74], "600 K": [-696, -498, -302, -123], "900 K": [-739, -541, -344, -152]}, "c": {"300 K": [-569, -371, -178, -9], "600 K": [-634, -436, -239, -56], "900 K": [-683, -484, -287, -112]}}, "conductivity_over_relaxation_time_1e18_per_ohm_m_s": {"300 K": [0.027, 0.27, 2.7, 22], "600 K": [0.024, 0.24, 2.3, 21], "900 K": [0.021, 0.21, 2.1, 19]}, "conductivity_over_relaxation_time_by_axis_1e18_per_ohm_m_s": {"a": {"300 K": [0.034, 0.34, 3.4, 30], "600 K": [0.032, 0.32, 3.1, 29], "900 K": [0.029, 0.29, 2.9, 26]}, "c": {"300 K": [0.013, 0.13, 1.2, 5.1], "600 K": [0.0083, 0.083, 0.77, 4.2], "900 K": [0.0057, 0.057, 0.54, 3.6]}}, "fermi_level_above_the_conduction_band_bottom_eV": {"300 K": [-0.11, -0.05, 0.02, 0.14], "600 K": [-0.29, -0.17, -0.04, 0.12], "900 K": [-0.48, -0.3, -0.12, 0.1]}, "conductivity_mass_in_electron_masses": {"300 K": [1.0, 1.0, 1.1, 1.3], "600 K": [1.2, 1.2, 1.2, 1.4], "900 K": [1.3, 1.3, 1.4, 1.5]}, "seebeck_mass_in_electron_masses": {"300 K": [2.2, 2.2, 2.3, 2.4], "600 K": [2.3, 2.3, 2.3, 2.2], "900 K": [2.2, 2.2, 2.1, 2.0]}, "highest_power_factor_over_relaxation_time_1e10_W_per_m_K2_s": {"300 K": 13, "600 K": 31, "900 K": 43}, "doping_at_that_power_factor_per_cm3": {"300 K": 3e+20, "600 K": 6e+20, "900 K": 7e+20}, "seebeck_coefficient_at_that_power_factor_microvolt_per_K": {"300 K": -135, "600 K": -159, "900 K": -174}, "gap_of_these_bands_eV": 3.8}, "ground_state": {"method": "r²SCAN+rVV10", "program": "dft", "energy_above_hull_meV_per_atom": 0, "magnetic_order": "none"}, "notes_on_the_results": {"notes": ["The bands are r²SCAN's, corrected by a fit to HSE06's own levels at 50 k-points. Near the edges the fit misses a point that is left out of it by about 3 meV, on average.", "The bands have a gap of 3.80 eV, against a gap of 2.53 eV in r²SCAN with spin–orbit coupling.", "Within 0.3 eV of their bottom, the conduction bands have minima at the zone-boundary point k = (0.5, 0, 0.5) (3 valleys). Here k is in the reciprocal axes of the conventional cell. Valleys with a barrier of under 15 meV between them count as one. Where two bands cross, the interpolation can make the crossing look like a valley.", "The sums count the calculated bands' states within 1.2 eV of the band edges, with BoltzTraP2's limit on the Fermi function's argument (fd._FD_XMAX) set to 60. For the second set, our script finds the mean squared velocity at each energy in bins of 0.005 meV, on up to eight randomly shifted k-meshes.", "BoltzTraP2 interpolated the bands from 586 k-points that symmetry leaves distinct, and misses further points near the edges by about 1 meV. The crystal's lattice planes lie up to 9.7 Å apart, so each k-point near a band edge was put on a line of 16 across the zone, at right angles to those planes. As a check, the sums were repeated with lines of half as many, and with a Fourier series that is smoother from one line to the next, each time with other random shifts. That changes the given tables of Seebeck coefficients and conductivities by 1% or less, with a coefficient's size taken as at least 86 μV/K and at most 500."]}, "run_times": {"this_property": ["r²SCAN single point, 2 runs (6 atoms): 7 s (64 k-points) and 11 s (338 k-points) on 4 vCPUs (AMD EPYC).", "r²SCAN single point with band energies, 2 runs (6 atoms, 64 k-points): 8 s (bands at 26 k-points) and 12 s (bands at 60 k-points) on 4 vCPUs (AMD EPYC).", "r²SCAN+SOC single point with band energies, 2 runs (6 atoms, 64 k-points): 8 s (bands at 42 k-points) and 8 s (bands at 88 k-points) on 16 vCPUs.", "r²SCAN+SOC single point with band energies (6 atoms, 64 k-points, bands at 8 k-points): 14 s on 4 vCPUs (Intel Xeon).", "Gaussian-process model of a hybrid's correction to the bands, 3 runs: 2 s each on 4 vCPUs (AMD EPYC), summing to 6 s.", "HSE06+SOC single point with band energies, 2 runs (6 atoms, 49 k-points, light settings): 40 s (bands at 19 k-points) and 51 s (bands at 23 k-points) on 16 vCPUs (AMD EPYC).", "r²SCAN+SOC single point with band energies, 3 runs (6 atoms, 64 k-points): from 70 s (bands at 164 k-points) to 98 s (bands at 163 k-points) on 16 vCPUs (Intel Xeon), summing to 4.3 min.", "BoltzTraP2, band interpolation and Boltzmann transport, 3 runs (6 atoms, 5 bands): from 13 s (298 irreducible k-points) to 21 s (586 irreducible k-points) on 4 vCPUs (AMD EPYC), summing to 48 s.", "BoltzTraP2, band interpolation and search for valleys (6 atoms, 5 bands, 102 irreducible k-points): 4 s on 4 vCPUs (AMD EPYC).", "Together these used 1.7 vCPU-hours."]}}